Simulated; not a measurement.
{"formula": "Au2Zn2Bi", "space_group": "I4/mmm", "property": "optical response and colour of a metal", "method": {"name": "r²SCAN", "program": "dft", "known_error": "In our tests on 21 metals, its reflectance near 633 nm missed the measured one by 4 percentage points in the median, but by 19 to 28 in copper, TiN and AuAl₂, and in an earlier test by 38 in VN."}, "notes": ["The spectrum is that of independent particles, without local fields or spin–orbit coupling. The free electrons' damping isn't calculated, but taken as 0.1 eV. The transitions between bands are smeared by 0.1 eV, and their lifetimes, which would smooth peaks and dips, are left out.", "A reflectance is a flat surface's at normal incidence, and the colour is that of its mirror reflection in daylight. They and ε are means over polarisations. The film is free-standing and has that mean ε, and the sunlight is AM1.5G. The sphere is far smaller than the wavelength, and a value for a range is a mean over photon energy.", "r²SCAN puts the filled d bands of Au too high, so any transitions from them begin too low, in a true metal by some tenths of an eV.", "The lowest plasmon is taken as the first energy at which ε₁ rises through zero with an ε₂ under 2, or under 5 if that zero is sharp. The strongest peak of energy loss can lie far higher. Over 8 eV ε₁ often grazes zero, so the plasmon can be many eV wide, and another zero could have counted. Its energy hasn't been tested against measurement."], "structure": {"cell": {"a": 3.903, "c": 12.827}, "sites": [["Au", "4e", 0, 0, 0.3865], ["Zn", "4d", 0, 0.5, 0.25], ["Bi", "2a", 0, 0, 0]], "relaxed_in": "r²SCAN", "starting_structure": "a calculated one from the Alexandria database"}, "values": {"unscreened_plasma_energy_of_free_electrons_eV": 6.88, "least_unscreened_plasma_energy_over_polarisations_eV": 5.41, "polarisation_of_plasmon_and_onset": "across c", "lowest_plasmon_eV": 11.75, "interband_onset_eV": null, "reflectance_percent": {"450 nm": 69, "550 nm": 69, "633 nm": 70, "650 nm": 70}, "permittivity_at_633_nm": {"ε1": -16, "ε2": 23}, "interband_ε2": {"0.5 eV": 76, "0.75 eV": 47, "1 eV": 47, "1.25 eV": 42, "1.5 eV": 32, "2 eV": 22, "3 eV": 11, "5 eV": 4.7}, "plasmonic_quality_−ε1/ε2_at_633_nm": 0.67, "colour_CIELAB": {"L*": 87, "a*": 1, "b*": 0, "C*": 1}, "sunlight_absorbed_by_an_opaque_piece_percent": 26, "daylight_through_a_10_nm_film_percent": 18, "width_of_hyperbolic_range_eV": 0.0, "absorption_of_a_small_sphere_in_water_um2_per_um3": {"400 to 700 nm": 11, "700 to 1350 nm": 3.0}, "mean_interband_ε2_from_800_to_2500_nm": 46}, "ground_state": {"method": "r²SCAN", "program": "dft", "energy_above_hull_meV_per_atom": 82, "magnetic_order": "none"}, "notes_on_the_results": {"notes": ["The free electrons' plasma energy is 6.88 eV (7.5 across c and 5.4 along c). The plasmon is given for light polarised across c, where the crystal conducts best. With the transitions between bands, the lowest plasmon lies at 11.75 eV, where that polarisation's ε₁ rises through zero and ε₂, with the free electrons' part, is 1.3.", "For light polarised across c, the ε₂ of the transitions between bands is already over 1 at 0.3 eV, the lowest energy that is looked at, so no onset is given. A clear window, in which it stays under 1 just above the plasmon, is looked for only where the plasmon lies under 5 eV.", "At 633 nm, by axis, ε is −21 + 24i across c and −4.7 + 23i along c. Depending on the polarisation, it reflects 75% across c and 60% along c, a contrast of 16 points by the unrounded values.", "The absorption of a small sphere of it in water has no strong, clear peak between 0.5 and 5 eV, but rises to 113 μm² per μm³ by 5 eV. The sphere's plasmon needs ε₁ near −3.5 and a small ε₂."]}, "run_times": {"this_property": ["r²SCAN single point with independent-particle optics (5 atoms, 800 k-points, 400-point k-mesh for the optics, 70 bands, k·p interpolation between the k-points): 52 s on 4 vCPUs (Intel Xeon)."]}}